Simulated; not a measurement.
{"formula": "Ba2YTaO6", "space_group": "Fm-3m", "property": "relaxed structure and ground state", "method": {"name": "r²SCANh", "program": "dft", "in_general": "The crystal is relaxed with density functional theory in a plane-wave PAW code, using r²SCANh, a hybrid of r²SCAN with a tenth of exact exchange, with spin. DFT starts from a learned potential's guess (PET-MAD or PET-OMat) where that lies near the starting structure, and from the starting structure too where the guess goes far. A few collinear magnetic orders are tried wherever a moment survives, and the relaxation keeps the starting symmetry unless such an order lowers it. All this is at 0 K, for perfectly ordered crystals, without zero-point energy, spin–orbit coupling, a Hubbard U or long-range dispersion forces. Here r²SCAN relaxes each crystal first and searches its magnetic orders. r²SCANh then relaxes it again on a coarser k-mesh, and its energy is corrected to the usual mesh by the change that r²SCAN shows between the two. That leaves an error of about 2 meV per atom in an insulator, and up to 20 in a metal. Where both functionals give a crystal no moments and a gap of over 0.15 eV, and r²SCAN shows that the coarser mesh displaces its structure, that is corrected in the same way."}, "values": {"volume_Å3_per_atom": 15.04, "density_g_per_cm3": 7.07, "formation_energy_eV_per_atom": -3.492, "band_gap_eV": 4.85, "least_direct_gap_eV": 4.85, "magnetic_order": "none"}, "structure": {"cell": {"a": 8.442}, "sites": [["Ba", "8c", 0.25, 0.25, 0.25], ["Y", "4a", 0, 0, 0], ["Ta", "4b", 0.5, 0.5, 0.5], ["O", "24e", 0.2644, 0, 0]], "relaxed_in": "r²SCANh", "starting_structure": "a calculated one from the Materials Project", "before_relaxation": {"space_group": "Fm-3m", "cell": {"a": 8.545}, "sites": [["Ba", "8c", 0.25, 0.25, 0.25], ["Y", "4a", 0, 0, 0], ["Ta", "4b", 0.5, 0.5, 0.5], ["O", "24e", 0.2644, 0, 0]]}}, "notes_on_the_results": {"notes": ["Relaxed Ba₂YTaO₆: space group Fm-3m, 10 atoms in the primitive cell, 15.04 Å³ per atom, 7.07 g/cm³", "Neighbours: Ba has 12 O at 2.99 Å [BaO₁₂ cuboctahedron]. Y has 6 O at 2.23 Å [YO₆ octahedron]. Ta has 6 O at 1.99 Å [TaO₆ octahedron]. O has 1 Ta at 1.99 Å, 1 Y at 2.23 Å and 4 Ba at 2.99 Å. The shortest Ba–Y distance is 3.66 Å and Ba–Ta 3.66 Å.", "Formation energy: −3.492 eV per atom, from bcc Ba (space group Im-3m), hcp Y (space group P6_3/mmc, ferromagnetic in the lowest state that our search found in r²SCANh, unlike the real metal; the moments lower it by about 75 meV per atom), bcc Ta (space group Im-3m) and O₂ molecules.", "Magnetism: no moments.", "r²SCAN had relaxed the crystal to 15.13 Å³ per atom.", "Band gap (r²SCANh): 4.85 eV, direct, at Γ. On this structure r²SCAN's gap is 4.02 eV, and direct."]}, "run_times": {"this_calculation": ["The learned potential PET-MAD, first guess at the structure, which DFT may not use (10 atoms): 11 s on 4 vCPUs (Intel Xeon).", "r²SCAN single point, 4 runs (10 atoms): from 3 s (3×3×3 k-mesh) to 11 s (7×7×7 k-mesh) on 4 vCPUs, summing to 25 s.", "r²SCAN relaxation (10 atoms, 4×4×4 k-mesh, 4 steps): 11 s on 4 vCPUs (Intel Xeon).", "r²SCANh relaxation (10 atoms, 3×3×3 k-mesh, 4 steps): 10 s on 16 vCPUs (AMD EPYC).", "r²SCAN single point with band energies, 2 runs (10 atoms, 4×4×4 k-mesh): 4 s (bands at 2 k-points) and 5 s (bands at 32 k-points) on 4 vCPUs (AMD EPYC).", "r²SCANh single point (10 atoms, 4×4×4 k-mesh): 7 s on 16 vCPUs (AMD EPYC).", "Together these used 8.3 vCPU-minutes."]}}